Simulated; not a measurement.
{"formula": "K2AgRhCl6", "space_group": "P-3m1", "property": "spin–orbit splittings at the band edges", "method": {"name": "r²SCAN with spin–orbit coupling", "program": "dft", "known_error": "In our tests on 11 semiconductors with no atom heavier than tellurium, r²SCAN's split-off energies were typically 5% under the measured ones (in Carrier and Wei, arXiv:cond-mat/0403409), while its gaps are usually too narrow, and its spin splittings have had only one test against measurement (Sakano et al., arXiv:1205.3005)."}, "notes": ["The bands, and so the gap, were made self-consistent with spin–orbit coupling, with no atom moved.", "The crystal has an inversion, which with time reversal keeps every level twofold, so no band's spins are split.", "The remaining notes are on the crystal's structure and ground state.", "r²SCAN+rVV10 puts Cu's and Ag's filled d levels too high, so such a compound's gap is typically 1 to 2 eV too narrow, and can close."], "structure": {"cell": {"a": 6.8, "c": 6.552}, "sites": [["K", "2d", "1/3", "2/3", 0.3185], ["Ag", "1a", 0, 0, 0], ["Rh", "1b", 0, 0, 0.5], ["Cl", "6i", 0.1634, 0.8366, 0.7081]], "relaxed_in": "r²SCAN+rVV10", "starting_structure": "a calculated one, made by putting other elements into a structure from the Materials Project or the Crystallography Open Database and relaxing it with the learned potential PET-OMat"}, "values": {"r²SCAN_gap_without_the_coupling_eV": 1.6, "r²SCAN_gap_with_the_coupling_eV": 1.59, "valence_top_at": "M", "conduction_bottom_at": "L", "valence_spin_splitting_meV": 0, "valence_spin_splitting_coefficient_α_eV_Å": 0, "conduction_spin_splitting_meV": 0, "conduction_spin_splitting_coefficient_α_eV_Å": 0}, "ground_state": {"method": "r²SCAN+rVV10", "program": "dft", "energy_above_hull_meV_per_atom": 29, "magnetic_order": "none"}, "notes_on_the_results": {"notes": ["Without the coupling, neither edge is a threefold level that lies clear of the other bands, so no split-off energy is given."]}, "run_times": {"this_property": ["r²SCAN single point, 2 runs (10 atoms): 7 s (48 k-points) and 11 s (180 k-points) on 4 vCPUs (AMD EPYC).", "r²SCAN single point with band energies, 3 runs (10 atoms, 48 k-points): from 7 s (bands at 11 k-points) to 12 s (bands at 39 k-points) on 4 vCPUs (AMD EPYC), summing to 27 s.", "r²SCAN+SOC single point with band energies (10 atoms, 48 k-points, with a search for the band edges over many further k-points): 9 s on 16 vCPUs (AMD EPYC).", "Together these used 5.4 vCPU-minutes."]}}